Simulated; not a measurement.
{"formula": "Si2CN4", "space_group": "Aea2", "property": "a dopant's or impurity's charge states, levels and formation energy", "of": {"defect": "K on C's site"}, "series": ["Guests on C's site in Si2CN4 (Aea2)", "K on C's site in different crystals"], "results": {"r²SCAN": {"method": {"name": "r²SCAN supercell at one k-point, searched from several starting structures in PBEsol, corrected for its size, and set against HSE06's band edges", "program": "VASP 6.6.1 for the supercells and the alignment of the band edges, and our DFT code for the host's permittivities, gap in HSE06 and competing phases, with our own scripts for the search, the relaxations and the size correction", "known_error": "As it's run here, against 16 measured levels of s and p elements on a site (12 in Si or Ge), this method was 0.09 eV off on average, or 7% of the gap (34% at worst), where guessing mid-gap is 31% off. That passed our mark. It gave no value for 2 more. The tests of the method as it's run here weren't blind: the calculation, and our rules for which values count, were refined after results on those cases had been seen, though nothing was fitted to them. Formation energies were checked only for 8 interstitial 3d metals in Si, and were 0.43 eV (16%) from measured ones on average, and mostly too low.", "formation_energies": "They are VASP's, and aren't shifted to our DFT code's, since no repeat in that code gave one. Only one of the host's elements is set by our DFT code's formation energy of the host. VASP's PAW files here are lighter, and on 247 binary compounds such files' formation energies differed from our DFT code's by 2% on average, but by up to 0.6 eV an ion in oxides."}, "values": {"stable_charges": null, "transition_levels": null, "formation_energy_with_fermi_level_at_valence_band_top_eV": null, "formation_energy_with_fermi_level_in_mid_gap_eV": null}}, "HSE06": {"method": {"name": "HSE06 supercell at one k-point, with the atoms relaxed from where r²SCAN left them after a search in PBEsol, and corrected for its size", "program": "Our DFT code, after the semilocal runs in VASP 6.6.1, with our own scripts for the search, the relaxations and the size correction", "known_error": "As it's run here, against 18 measured levels of s and p elements on a site (13 in Si or Ge), this method was 0.08 eV off on average, or 9% of the gap (36% at worst), and mostly too high, where guessing mid-gap is 32% off. That passed our mark. The tests of the method as it's run here weren't blind: the calculation, and our rules for which values count, were refined after results on those cases had been seen, though nothing was fitted to them."}, "values": {"stable_charges": null, "transition_levels": null}}, "DD-RSH-CAM": {"method": {"name": "DD-RSH-CAM supercell at one k-point, with the atoms relaxed from where r²SCAN left them after a search in PBEsol, and corrected for its size", "program": "Our DFT code, after the semilocal runs in VASP 6.6.1, with our own scripts for the search, the relaxations and the size correction", "known_error": "As it's run here, against 16 measured levels of s and p elements on a site (13 in Si or Ge), this method was 0.10 eV off on average, or 10% of the gap (42% at worst), and mostly too high, where guessing mid-gap is 31% off. That passed our mark. It gave no value for 2 more. The tests of the method as it's run here weren't blind: the calculation, and our rules for which values count, were refined after results on those cases had been seen, though nothing was fitted to them."}, "values": {"stable_charges": null, "transition_levels": null}}}, "explaining_quantities": {"about": "These are for the first supercell, and the charges that came out stable, except those whose energy is only an estimate. Each functional relaxes from the last one's structure, and stops once it's predicted to gain under 8 meV more (16 in r²SCAN, after its first step), so distances may be a few hundredths of an Å off its own minimum, or still the last one's. One k-point can split bonds that should be equal, by as much as 6% for a soft centre in a narrow gap, and so a splitting of that size doesn't show a real distortion. A guest's move off its site may be false too. Orbitals are Kohn–Sham ones at the supercell's one k-point, which misses the band edges, and count from that functional's own valence-band top with no correction for the cell's charge, so they aren't transition levels. The nearest atoms needn't all be bonded.", "host_band_edges_on_r²SCAN's_structure_with_the_mean_potentials_aligned": {"r²SCAN": {"valence_band_top_eV": 0.0, "conduction_band_bottom_eV": 4.94}, "HSE06": {"valence_band_top_eV": -0.61, "conduction_band_bottom_eV": 5.17}}, "r²SCAN": {"moments_and_shares": "within VASP's atomic spheres", "nearest_atoms_of_the_replaced_atom_Å": {"N": [1.21, 1.21]}, "by_charge": {"+3": {"is_settled": false, "nearest_atoms_Å": {"C": [2.9, 2.91, 3.08], "N": [2.93, 3.08, 3.1, 3.18, 3.22, 3.22, 3.24, 3.26]}, "guest_off_its_site_Å": 1.72, "largest_move_of_a_host_atom_Å": 1.26, "the_cell's_moment_μB": 2, "moment_on_the_guest_μB": 0.0, "highest_filled_orbital": {"eV": -0.03, "percent_on_the_guest": 0}, "lowest_empty_orbital": {"eV": 1.28, "percent_on_the_guest": 1}}, "+2": {"is_settled": false, "nearest_atoms_Å": {"N": [2.74, 2.82, 2.99, 3.09, 3.21, 3.26], "C": [2.87, 3.19], "Si": [3.32]}, "guest_off_its_site_Å": 1.41, "largest_move_of_a_host_atom_Å": 2.47, "the_cell's_moment_μB": 1, "moment_on_the_guest_μB": 0.0, "highest_filled_orbital": {"eV": 0.01, "percent_on_the_guest": 0}, "lowest_empty_orbital": {"eV": 0.95, "percent_on_the_guest": 1}}, "0": {"is_settled": false, "nearest_atoms_Å": {"N": [2.51, 2.74, 2.82, 2.88, 2.9, 2.96, 3.0, 3.05], "C": [2.69, 2.81, 2.91]}, "guest_off_its_site_Å": 2.46, "largest_move_of_a_host_atom_Å": 0.59, "the_cell's_moment_μB": 1, "moment_on_the_guest_μB": 0.0, "highest_filled_orbital": {"eV": 2.09, "percent_on_the_guest": 4}, "lowest_empty_orbital": {"eV": 3.29, "percent_on_the_guest": 1}}, "-1": {"is_settled": false, "nearest_atoms_Å": {"N": [2.52, 2.55, 2.87, 2.88, 2.99, 3.05, 3.08, 3.13], "C": [2.71, 2.86, 2.88]}, "guest_off_its_site_Å": 2.42, "largest_move_of_a_host_atom_Å": 0.56, "the_cell's_moment_μB": 0, "highest_filled_orbital": {"eV": 2.82, "percent_on_the_guest": 0}, "lowest_empty_orbital": {"eV": 4.93, "percent_on_the_guest": 3}}, "-2": {"is_settled": false, "nearest_atoms_Å": {"N": [2.57, 2.59, 2.92, 3.04, 3.06, 3.2], "C": [2.86, 3.05]}, "guest_off_its_site_Å": 1.56, "largest_move_of_a_host_atom_Å": 1.55, "the_cell's_moment_μB": 1, "moment_on_the_guest_μB": 0.01, "highest_filled_orbital": {"eV": 1.98, "percent_on_the_guest": 5}, "lowest_empty_orbital": {"eV": 3.42, "percent_on_the_guest": 4}}}}, "HSE06": {"moments_and_shares": "Hirshfeld's and Voronoi's, in our DFT code", "nearest_atoms_of_the_replaced_atom_Å": {"N": [1.2, 1.2]}, "by_charge": {"+3": {"is_settled": false, "nearest_atoms_Å": {"C": [2.9, 2.91, 3.11], "N": [2.93, 3.09, 3.11, 3.19, 3.23, 3.26, 3.27, 3.27]}, "guest_off_its_site_Å": 1.69, "largest_move_of_a_host_atom_Å": 1.29, "the_cell's_moment_μB": 2, "moment_on_the_guest_μB": 0.01, "highest_filled_orbital": {"eV": -0.04, "percent_on_the_guest": 0}, "lowest_empty_orbital": {"eV": 2.3, "percent_on_the_guest": 1}}, "+2": {"is_settled": false, "nearest_atoms_Å": {"N": [2.76, 2.83, 3.02, 3.11, 3.2, 3.29, 3.44], "C": [2.89, 3.19], "Si": [3.33]}, "guest_off_its_site_Å": 1.37, "largest_move_of_a_host_atom_Å": 2.5, "the_cell's_moment_μB": 1, "moment_on_the_guest_μB": 0.01, "highest_filled_orbital": {"eV": -0.01, "percent_on_the_guest": 0}, "lowest_empty_orbital": {"eV": 2.06, "percent_on_the_guest": 1}}, "0": {"is_settled": false, "nearest_atoms_Å": {"N": [2.48, 2.71, 2.8, 2.87, 2.88, 2.96, 2.99, 3.05], "C": [2.66, 2.81, 2.9]}, "guest_off_its_site_Å": 2.46, "largest_move_of_a_host_atom_Å": 0.58, "the_cell's_moment_μB": 1, "moment_on_the_guest_μB": 0.01, "highest_filled_orbital": {"eV": 2.16, "percent_on_the_guest": 3}, "lowest_empty_orbital": {"eV": 4.32, "percent_on_the_guest": 1}}, "-1": {"is_settled": false, "nearest_atoms_Å": {"N": [2.5, 2.52, 2.86, 2.87, 2.94, 2.98, 3.06, 3.08], "C": [2.69, 2.86, 2.88]}, "guest_off_its_site_Å": 2.41, "largest_move_of_a_host_atom_Å": 0.56, "the_cell's_moment_μB": 0, "highest_filled_orbital": {"eV": 2.89, "percent_on_the_guest": 1}, "lowest_empty_orbital": {"eV": 5.85, "percent_on_the_guest": 2}}, "-2": {"is_settled": false, "nearest_atoms_Å": {"N": [2.56, 2.58, 2.92, 3.05, 3.05], "C": [2.86, 3.04]}, "guest_off_its_site_Å": 1.55, "largest_move_of_a_host_atom_Å": 1.55, "the_cell's_moment_μB": 1, "moment_on_the_guest_μB": 0.02, "highest_filled_orbital": {"eV": 1.94, "percent_on_the_guest": 3}, "lowest_empty_orbital": {"eV": 4.51, "percent_on_the_guest": 3}}}}, "DD-RSH-CAM": {"moments_and_shares": "Hirshfeld's and Voronoi's, in our DFT code", "nearest_atoms_of_the_replaced_atom_Å": {"N": [1.19, 1.19]}, "by_charge": {"+3": {"is_settled": false, "nearest_atoms_Å": {"N": [2.9, 2.91, 3.07, 3.08, 3.23, 3.26, 3.33, 3.33, 3.37], "C": [2.9, 2.91, 3.22]}, "guest_off_its_site_Å": 1.58, "largest_move_of_a_host_atom_Å": 1.36, "the_cell's_moment_μB": 2, "moment_on_the_guest_μB": 0.01, "highest_filled_orbital": {"eV": -0.05, "percent_on_the_guest": 0}, "lowest_empty_orbital": {"eV": 4.38, "percent_on_the_guest": 1}}, "+2": {"is_settled": false, "nearest_atoms_Å": {"N": [2.76, 2.83, 3.02, 3.16, 3.19, 3.35], "C": [2.91, 3.13], "Si": [3.35]}, "guest_off_its_site_Å": 1.35, "largest_move_of_a_host_atom_Å": 2.48, "the_cell's_moment_μB": 1, "moment_on_the_guest_μB": 0.01, "highest_filled_orbital": {"eV": -0.04, "percent_on_the_guest": 0}, "lowest_empty_orbital": {"eV": 4.17, "percent_on_the_guest": 1}}, "+1": {"is_settled": false, "nearest_atoms_Å": {"N": [2.53, 2.85, 3.04], "C": [2.99, 3.09]}, "guest_off_its_site_Å": 1.22, "largest_move_of_a_host_atom_Å": 2.49, "the_cell's_moment_μB": 0, "highest_filled_orbital": {"eV": 0.47, "percent_on_the_guest": 1}, "lowest_empty_orbital": {"eV": 7.19, "percent_on_the_guest": 14}}, "0": {"is_settled": false, "nearest_atoms_Å": {"N": [2.45, 2.69, 2.78, 2.86, 2.87, 2.91, 2.98, 3.05], "C": [2.65, 2.78, 2.92]}, "guest_off_its_site_Å": 2.45, "largest_move_of_a_host_atom_Å": 0.58, "the_cell's_moment_μB": 1, "moment_on_the_guest_μB": 0.01, "highest_filled_orbital": {"eV": 2.35, "percent_on_the_guest": 3}, "lowest_empty_orbital": {"eV": 6.2, "percent_on_the_guest": 1}}, "-2": {"is_settled": false, "nearest_atoms_Å": {"N": [2.54, 2.56, 2.91, 3.0, 3.09], "C": [2.85, 3.03]}, "guest_off_its_site_Å": 1.51, "largest_move_of_a_host_atom_Å": 1.54, "the_cell's_moment_μB": 1, "moment_on_the_guest_μB": 0.02, "highest_filled_orbital": {"eV": 1.95, "percent_on_the_guest": 3}, "lowest_empty_orbital": {"eV": 6.58, "percent_on_the_guest": 3}}}}}, "structure": {"host": {"relaxed_in": "r²SCAN", "relaxed_by": "our DFT code", "cell": {"a": 5.467, "b": 13.926, "c": 4.85}, "sites": [["Si", "8b", 0.097, 0.2023, 0], ["C", "4a", 0, 0, 0.0491], ["N", "8b", 0.0282, 0.0856, 0.0553], ["N", "8b", 0.1257, 0.228, 0.6543]], "starting_structure": "a calculated one from the Materials Project"}, "defect_in_r²SCAN": {"supercell_vectors_Å": [[10.935, 0.0, 0.0], [5.467, -6.963, -7.274], [5.467, 6.963, -7.274]], "the_16_nearest_atoms_from_the_guest_by_charge_Å": {"+3, not settled": [["C", -2.81, -0.05, -0.72], ["C", 2.82, 0.05, -0.72], ["N", 2.59, 1.23, -0.6], ["N", -2.61, -1.24, -0.6], ["C", 0.0, 0.0, -3.08], ["N", -0.57, 2.09, 2.19], ["N", 0.59, -2.11, 2.2], ["N", -2.87, 1.15, -0.74], ["N", 0.19, 1.19, -2.98], ["N", 2.92, -1.15, -0.74], ["N", -0.18, -1.19, -3.01], ["N", -0.7, -3.17, -0.23], ["N", 0.72, 3.19, -0.23], ["Si", 0.69, 3.06, 1.43], ["Si", -0.67, -3.06, 1.43], ["Si", -2.26, -2.86, -0.96]], "+2, not settled": [["N", -0.68, 2.52, -0.82], ["N", -2.39, -0.59, 1.38], ["C", 2.61, 0.45, 1.09], ["N", 2.3, 1.62, 1.01], ["N", 2.77, -0.74, 1.16], ["C", -2.85, 0.53, 1.31], ["N", -2.17, -2.24, -0.76], ["N", -0.75, -2.72, 1.63], ["Si", -2.27, -2.23, 0.95], ["N", 0.57, -3.31, -0.79], ["C", -0.19, 0.43, 3.42], ["Si", -0.91, -3.07, -1.58], ["N", -0.29, 1.63, 3.26], ["N", -0.09, -0.76, 3.58], ["Si", 0.43, -3.71, 0.89], ["Si", 0.56, 3.45, -1.65]], "0, not settled": [["N", -0.07, -0.77, 2.39], ["C", 0.06, -0.11, -2.69], ["N", 0.21, 0.52, 2.68], ["C", -2.81, -0.1, 0.0], ["N", 0.29, 1.07, -2.59], ["N", -0.17, -1.29, -2.57], ["N", 2.7, 1.05, -0.07], ["C", 2.9, -0.14, -0.02], ["N", -2.67, -1.29, -0.08], ["N", 0.7, 2.86, 0.53], ["N", -2.84, 1.11, 0.12], ["N", -0.57, -3.05, 0.55], ["Si", 0.51, 2.22, 2.25], ["N", 3.01, -1.34, 0.08], ["Si", -0.38, -2.45, 2.27], ["Si", 2.25, 2.68, -0.23]], "-1, not settled": [["N", -0.17, -0.71, 2.42], ["N", 0.2, 0.65, 2.46], ["C", 0.01, -0.02, -2.71], ["C", -2.86, -0.01, -0.06], ["N", 0.23, 1.17, -2.61], ["N", -0.21, -1.2, -2.61], ["C", 2.88, -0.04, -0.08], ["N", 2.71, 1.15, -0.17], ["N", -2.73, -1.2, -0.16], ["N", 0.66, 2.94, 0.49], ["N", -0.63, -2.97, 0.49], ["N", -2.9, 1.19, 0.06], ["Si", 0.45, 2.24, 2.23], ["Si", -0.41, -2.29, 2.22], ["N", 2.97, -1.24, 0.04], ["Si", 2.2, 2.77, -0.27]], "-2, not settled": [["N", -0.08, 1.66, 1.96], ["N", 0.75, -1.92, 1.57], ["C", 2.65, 0.38, -0.99], ["N", -2.66, -0.87, -0.84], ["N", 2.75, -0.82, -1.0], ["C", -2.9, 0.31, -0.88], ["N", 2.47, 1.57, -0.9], ["N", -0.94, -3.04, -0.37], ["Si", -0.6, -2.88, 1.38], ["N", -0.37, -0.82, -3.19], ["C", -0.21, 0.37, -3.31], ["Si", 0.33, 3.15, 1.35], ["N", -3.06, 1.51, -0.85], ["N", 0.49, 3.47, -0.39], ["N", -0.03, 1.56, -3.31], ["Si", -2.39, -2.55, -1.13]]}}}, "notes": {"on all the methods": ["Charges from +3 to −3 were calculated, in a supercell of 84 atoms whose images lie 10.9 Å apart. There, at one mean-value k-point, away from Γ, VASP relaxed 30 defect structures with PBEsol, and then, with r²SCAN, the best at each charge that the defect held. A relaxation stops, often at its first step in the second functional, once it is predicted to gain under 4 meV more in the first or 8 meV in the second (16 after its first step), and that gain is counted. One that runs out of steps may have up to 50 meV left. The size correction (after Kumagai and Oba) uses a static permittivity of 5.0 to 8.9 by axis.", "Only the nearest neighbours are listed, so longer bonds may be left out.", "Every value leaves out spin–orbit coupling, which in r²SCAN hardly changes the host's gap.", "The host was relaxed with its symmetry kept. On a coarser k-mesh that both codes took, VASP's gap with the supercell's PAW files differs from our DFT code's in HSE06 by +0.001 eV (+0.0%), and in DD-RSH-CAM by +0.026 eV (+0.4%).", "DD-RSH-CAM's share of exact exchange comes from the electronic permittivity in r²SCAN, and wasn't made self-consistent. Fitted to the screening in the random-phase approximation on r²SCAN's bands, its inverse range is 1.31 Å⁻¹.", "The search can miss a lower structure. In the quickest 59 settled defects of a random sample, twelve further random starting structures at each charge that they held lowered the least energy at some Fermi level by over 0.1 eV in 8, in r²SCAN's first supercell, and by up to 1.3 eV (26% of that gap). This record's search had no such random structures.", "To scale any error here, 0.1 eV is 1.7% of this crystal's gap in HSE06. The tests and other runs of ours that the methods' notes cite mostly used earlier builds of the programs."], "on r²SCAN": ["The band edges are HSE06's, by our DFT code, 5.8 eV apart, with the top placed by VASP. Aligned by the mean electrostatic potential, HSE06's valence-band top lies 0.61 eV below r²SCAN's, and its conduction-band bottom 0.23 eV above r²SCAN's, whose gap is 4.94 eV with the supercell's settings. Unless it is said below, a deep level stays put while those edges move, so its depth changes by that edge's shift.", "The defect's levels aren't settled, since at a charge of −3 a rearrangement reached the far half of the cell. Started from the same rearrangement, the perfect supercell gains nothing that matters in PBEsol, so the rearrangement is the defect's own, and reaches too far for this cell.", "The study goes on without counting those runs of the defect, so none of the numbers below is settled. That leaves no calculated state at a charge of −3, though one there may be stable. It may lie far lower, so any formation energy below may be far too high, and any charge beyond those that were calculated is a guess. As the Fermi level rises through the gap, the defect's charge goes from +3 to +2, then 0, then −1, then −2. (+3/+2) lies 0.10 eV above the valence-band top and 5.67 eV below the conduction-band bottom. (+2/0) lies 0.36 eV above the valence-band top and 5.42 eV below the conduction-band bottom. It takes more than one electron at once (negative U), and there the charge +1 lies 0.25 eV higher. (0/−1) lies 3.83 eV above the valence-band top and 1.95 eV below the conduction-band bottom. (−1/−2) lies 4.76 eV above the valence-band top and 1.01 eV below the conduction-band bottom.", "At a charge of −2, with one unpaired electron and 86% of the atoms' spin on one N, it has 5 N at 2.57 to 3.06 Å and 2 C at 2.86 to 3.05 Å, where C had 2 N at 1.20 Å, and lies 1.6 Å off the site, and one N atom has moved 1.5 Å away from the defect's site. At a charge of −1, it has 8 N at 2.52 to 3.08 Å and 3 C at 2.71 to 2.88 Å, where C had 2 N at 1.20 Å, and lies 2.4 Å off the site, and two N have formed a bond of 1.41 Å. At a charge of 0, with one unpaired electron and 89% of the atoms' spin on two N, it has 8 N at 2.51 to 3.05 Å and 3 C at 2.69 to 2.91 Å, where C had 2 N at 1.20 Å, and lies 2.5 Å off the site, and two N have formed a bond of 1.35 Å. At a charge of +2, with one unpaired electron and 78% of the atoms' spin on one N, it has 6 N at 2.74 to 3.26 Å, 2 C at 2.87 to 3.19 Å and 1 Si at 3.32 Å, where C had 2 N at 1.20 Å, and lies 1.4 Å off the site, and one N atom has moved 2.5 Å away from the defect's site, and two N have formed a bond of 1.53 Å. At a charge of +3, with two unpaired electrons and 81% of the atoms' spin on two N, it has 3 C at 2.90 to 3.08 Å, 10 N at 2.93 to 3.27 Å and 4 Si at 3.44 to 3.78 Å, where C had 2 N at 1.20 Å and 2 Si at 2.88 Å, and lies 1.7 Å off the site, and 2 N atoms have moved 1.2 to 1.3 Å away from the defect's site, and two N have formed a bond of 1.54 Å.", "Formation energy, not settled: 4.93 eV with the Fermi level in mid-gap (4.12 eV at the valence-band top and 1.97 eV at the conduction-band bottom), with chemical potentials, counted from the elements at 0 K, of −1.52 eV for K and 0.00 eV for C, in equilibrium with elemental C and solid KC₂N₃ from the Materials Project. By these energies the crystal can't form from N₂ at 1000 K and 1 bar (−1.03 eV for N), so, of the growths that its competing phases allow, the one that needs the least of that gas is taken, whether or not it is the best. These energies put the crystal 82 meV per atom above its competing phases of other formulas, so it is taken as level with them, which narrows the chemical potentials' range or fixes them.", "At a charge of −1 the defect can capture a hole from the valence-band top, which frees 3.83 eV. Its luminescence isn't settled, since its levels aren't, so these numbers are only for information. The atoms then move, by 1.5 amu^½ Å in mass-weighted distance, and give 0.91 eV to phonons, so the emission peaks at 2.91 eV. Of that relaxation, 0.26 eV is the correction for the cell's size, mostly for the ions' polarisation beyond it. The motion and its forces are only those within the cell. By the forces that set off that motion, the phonons' mean energy is 133 meV, and so the Huang–Rhys factor is 6.9. That makes the band 0.82 eV wide at half its height in the cold, and 0.83 eV at 300 K. The two states' parabolas cross 2.3 eV up, which is the classical barrier to capture without light. Any error in HSE06's gap passes into these energies.", "At a charge of 0, −1 and −3 at least one starting structure didn't settle, or moved atoms too far out for this cell, and is left out. That near the valence-band top, and at so high a charge, (+3/+2) may not lie in the gap at all, given the error of the correction for the cell's size. (+2/0) lies inside r²SCAN's own valence band, and is in the gap only if it really stays put while that edge moves to HSE06's.", "These further numbers aren't settled. A state at a charge of −3 isn't counted, since a rearrangement reached the far half of the cell. If it is counted, then by r²SCAN's own states, at +3, +2, +1, 0, −1, −2 and −3, (−1/−3) lies 1.64 eV below the conduction-band bottom.", "The chemical potentials rest on energies at 0 K in r²SCAN, by our DFT code, of the elements, the host and any competing phases, each relaxed within its symmetry and searched for lower magnetic states in small cells. Those phases were picked from lists of known and predicted crystals by earlier calculations and learned potentials' estimates, so one may have been missed. Unmeasured cells that seem to be only the host with a little of the guest weren't counted.", "The formation energy depends only on the difference between the two chemical potentials, and other pairs may give the same.", "At a charge of −1 and 0 it has moved so far that it is really an interstitial beside a vacancy.", "This K has no valence electron left to give once the defect's charge is −3, so at −1 the further holes are on the host's atoms."], "on HSE06": ["The defect's levels aren't settled, since at a charge of −3 a rearrangement reached the far half of the cell. Started from the same rearrangement, the perfect supercell gains nothing that matters in PBEsol, so the rearrangement is the defect's own, and reaches too far for this cell. The study goes on without counting those runs of the defect, so none of the numbers below is settled. That leaves no calculated state at a charge of −3, though one there may be stable. It may lie far lower, so any formation energy below may be far too high, and any charge beyond those that were calculated is a guess.", "Our DFT code then relaxed the perfect cell and seven of the defect's structures in HSE06, on the same lattice. The perfect cell's atoms moved by up to 0.01 Å, which gained 0.07 eV, and the defect's structures were given the same moves beforehand. The valence-band top and the gap of 5.78 eV are HSE06's by our DFT code for the crystal's own cell, whose atoms were relaxed likewise, but on a k-mesh and with its symmetry kept. That widened the gap by 0.01 eV.", "At each structure's end our DFT code searched for a lower electronic state, with the net spin free. The atoms were held in that search, so it can miss a state that is lower only once they have moved. For the states that count it found none more than 0.03 eV lower.", "As the Fermi level rises through the gap, the defect's charge goes from +3 to +2, then 0, then −1, then −2. (+3/+2) lies 0.03 eV above the valence-band top and 5.76 eV below the conduction-band bottom. (+2/0) lies 0.45 eV above the valence-band top and 5.33 eV below the conduction-band bottom. It takes more than one electron at once (negative U), and there the charge +1 lies 0.10 eV higher. (0/−1) lies 3.78 eV above the valence-band top and 2.00 eV below the conduction-band bottom. (−1/−2) lies 4.65 eV above the valence-band top and 1.13 eV below the conduction-band bottom.", "Counting from the valence-band top, the study from r²SCAN's energies, in HSE06's gap of 5.77 eV on r²SCAN's structure, has (+3/+2) at 0.10 eV; (+2/0) at 0.36 eV; (0/−1) at 3.83 eV; (−1/−2) at 4.76 eV.", "At a charge of −2, with one unpaired electron and 79% of the atoms' spin on one N, it has 5 N at 2.56 to 3.05 Å and 2 C at 2.86 to 3.04 Å, where C had 2 N at 1.20 Å, and lies 1.5 Å off the site, and one N atom has moved 1.5 Å away from the defect's site. At a charge of −1, it has 6 N at 2.50 to 2.98 Å and 3 C at 2.69 to 2.88 Å, where C had 2 N at 1.20 Å, and lies 2.4 Å off the site, and two N have formed a bond of 1.41 Å. At a charge of 0, with one unpaired electron and 77% of the atoms' spin on two N, it has 7 N at 2.48 to 2.99 Å and 3 C at 2.66 to 2.90 Å, where C had 2 N at 1.20 Å, and lies 2.5 Å off the site, and two N have formed a bond of 1.34 Å. At a charge of +2, with one unpaired electron and 74% of the atoms' spin on one N, it has 6 N at 2.76 to 3.29 Å, 2 C at 2.89 to 3.19 Å and 1 Si at 3.33 Å, where C had 2 N at 1.20 Å, and lies 1.4 Å off the site, and one N atom has moved 2.5 Å away from the defect's site, and two N have formed a bond of 1.50 Å. At a charge of +3, with two unpaired electrons and 74% of the atoms' spin on two N, it has 3 C at 2.90 to 3.11 Å, 10 N at 2.93 to 3.29 Å and 4 Si at 3.45 to 3.79 Å, where C had 2 N at 1.20 Å and 2 Si at 2.87 Å, and lies 1.7 Å off the site, and 2 N atoms have moved 1.3 Å away from the defect's site, and two N have formed a bond of 1.51 Å.", "The defect's own relaxation in HSE06 gained 0.03 eV at +3, 0.08 eV at +2, 0.06 eV at +1, 0.02 eV at 0, 0.01 eV at −1 and 0.04 eV at −2.", "At a charge of −1 the defect can capture a hole from the valence-band top, which frees 3.78 eV. Its luminescence isn't settled, since its levels aren't, so these numbers are only for information. The atoms then move, by 1.5 amu^½ Å in mass-weighted distance, and give 0.92 eV to phonons, so the emission peaks at 2.86 eV. Of that relaxation, 0.26 eV is the correction for the cell's size, mostly for the ions' polarisation beyond it. The motion and its forces are only those within the cell. By the forces that set off that motion, the phonons' mean energy is 140 meV, and so the Huang–Rhys factor is 6.6. That makes the band 0.84 eV wide at half its height in the cold, and 0.85 eV at 300 K. The two states' parabolas cross 2.2 eV up, which is the classical barrier to capture without light. Any error in HSE06's gap passes into these energies.", "At a charge of 0, −1 and −3 at least one starting structure didn't settle, or moved atoms too far out for this cell, and is left out. That near the valence-band top, and at so high a charge, (+3/+2) may not lie in the gap at all, given the error of the correction for the cell's size.", "These further numbers aren't settled. A state at a charge of −3 isn't counted, since a rearrangement reached the far half of the cell before the hybrid's own relaxation. If it is counted, then by HSE06's own states, at +3, +2, +1, 0, −1, −2 and −3, (−1/−3) lies 1.75 eV below the conduction-band bottom.", "At a charge of −1 and 0 it has moved so far that it is really an interstitial beside a vacancy.", "This K has no valence electron left to give once the defect's charge is −3, so at −1 the further holes are on the host's atoms."], "on DD-RSH-CAM": ["The defect's levels aren't settled, since at a charge of −3 a rearrangement reached the far half of the cell. Started from the same rearrangement, the perfect supercell gains nothing that matters in PBEsol, so the rearrangement is the defect's own, and reaches too far for this cell. The study goes on without counting those runs of the defect, so none of the numbers below is settled. That leaves no calculated state at a charge of −3, though one there may be stable. It may lie far lower, so any formation energy below may be far too high, and any charge beyond those that were calculated is a guess.", "Our DFT code then relaxed the perfect cell and seven of the defect's structures in DD-RSH-CAM, on the same lattice. The perfect cell's atoms moved by up to 0.05 Å, which gained 0.36 eV, and the defect's structures were given the same moves beforehand. The valence-band top and the gap of 7.46 eV are DD-RSH-CAM's by our DFT code for the crystal's own cell, whose atoms were relaxed likewise, but on a k-mesh and with its symmetry kept. That widened the gap by 0.04 eV. DD-RSH-CAM's share of exact exchange falls from 100% at short range to 30% at long range, which is the inverse of the crystal's electronic permittivity, and is half way between at 0.4 Å.", "At each structure's end our DFT code searched for a lower electronic state, with the net spin free. The atoms were held in that search, so it can miss a state that is lower only once they have moved. For the states that count it found none more than 0.03 eV lower.", "As the Fermi level rises through the gap, the defect's charge goes from +3 to +2, then +1, then 0, then −2. (+3/+2) lies 1.06 eV above the valence-band top and 6.40 eV below the conduction-band bottom. (+2/+1) lies 1.63 eV above the valence-band top and 5.83 eV below the conduction-band bottom. (+1/0) lies 2.19 eV above the valence-band top and 5.27 eV below the conduction-band bottom. (0/−2) lies 4.81 eV above the valence-band top and 2.65 eV below the conduction-band bottom. It takes more than one electron at once, but there the charge −1 lies 0.02 eV higher, so near that a negative U isn't shown.", "Counting from the valence-band top, the study from r²SCAN's energies, in HSE06's gap of 5.8 eV, has (+3/+2) at 0.10 eV; (+2/0) at 0.36 eV; (0/−1) at 3.83 eV; (−1/−2) at 4.76 eV. That puts (+3/+2) 5.67 eV, (+2/0) 5.42 eV, (0/−1) 1.95 eV and (−1/−2) 1.01 eV below HSE06's conduction-band bottom.", "At a charge of −2, with one unpaired electron and 81% of the atoms' spin on one N, it has 5 N at 2.54 to 3.09 Å and 2 C at 2.85 to 3.03 Å, where C had 2 N at 1.19 Å, and lies 1.5 Å off the site, and one N atom has moved 1.5 Å away from the defect's site. At a charge of 0, with one unpaired electron and 82% of the atoms' spin on two N, it has 7 N at 2.45 to 2.98 Å and 3 C at 2.65 to 2.92 Å, where C had 2 N at 1.19 Å, and lies 2.4 Å off the site, and two N have formed a bond of 1.35 Å. At a charge of +1, it has 3 N at 2.53 to 3.04 Å and 1 C at 2.99 Å, where C had 2 N at 1.19 Å (of which 1 N is now 3.23 Å away), and lies 1.2 Å off the site, and one N atom has moved 2.5 Å away from the defect's site, and two N have formed a bond of 1.61 Å. At a charge of +2, with one unpaired electron and 77% of the atoms' spin on one N, it has 6 N at 2.76 to 3.35 Å, 2 C at 2.91 to 3.13 Å and 1 Si at 3.35 Å, where C had 2 N at 1.19 Å, and lies 1.4 Å off the site, and one N atom has moved 2.5 Å away from the defect's site, and two N have formed a bond of 1.49 Å. At a charge of +3, with two unpaired electrons and 77% of the atoms' spin on two N, it has 3 C at 2.90 to 3.22 Å, 10 N at 2.90 to 3.38 Å and 4 Si at 3.48 to 3.80 Å, where C had 2 N at 1.19 Å and 2 Si at 2.87 Å, and lies 1.6 Å off the site, and 2 N atoms have moved 1.4 Å away from the defect's site, and two N have formed a bond of 1.50 Å.", "The defect's own relaxation in DD-RSH-CAM gained 0.18 eV at +3, 0.46 eV at +2, 0.43 eV at +1, 0.07 eV at 0, 0.07 eV at −1 and 0.20 eV at −2.", "At a charge of −2 the defect can capture a hole from the valence-band top, which frees 4.80 eV. Its luminescence isn't settled, since its levels aren't, so these numbers are only for information. Of that relaxation, 0.06 eV is the correction for the cell's size, mostly for the ions' polarisation beyond it. The motion and its forces are only those within the cell. An atom moves by 1.5 Å or more, even to the nearest copy of the final structure. By the forces that set off that motion, the phonons' mean energy is 39 meV, and so the Huang–Rhys factor is 77. That makes the band 0.79 eV wide at half its height in the cold, and 1.00 eV at 300 K. The two states' parabolas cross 0.29 eV up, which is the classical barrier to capture without light. Any error in DD-RSH-CAM's gap passes into these energies. This capture is at the level (−1/−2), 4.80 eV above the valence-band top and 2.66 eV below the conduction-band bottom. That isn't among the levels above, since the state at a charge of −1 misses being stable by 0.02 eV where it comes nearest. In that state, it has 6 N at 2.48 to 2.92 Å and 3 C at 2.68 to 2.87 Å, where C had 2 N at 1.19 Å, and lies 2.4 Å off the site, and two N have formed a bond of 1.42 Å.", "At a charge of 0, −1 and −3 at least one starting structure didn't settle, or moved atoms too far out for this cell, and is left out.", "These further numbers aren't settled. A state at a charge of −3 isn't counted, since a rearrangement reached the far half of the cell before the hybrid's own relaxation. If it is counted, then by DD-RSH-CAM's own states, at +3, +2, +1, 0, −1, −2 and −3, (0/−3) lies 2.70 eV below the conduction-band bottom.", "At a charge of 0 it has moved so far that it is really an interstitial beside a vacancy.", "This K has no valence electron left to give once the defect's charge is −3, so at +1 the further holes are on the host's atoms."]}, "run_times": ["HSE06 single point, with a search for lower states, in our DFT code, 2 runs (84 atoms): 262 to 293 s each on 8 vCPUs (AMD EPYC).", "HSE06 relaxation, with a search for lower states, in our DFT code, 8 runs (84 atoms): 236 to 1,906 s each on 8 vCPUs (AMD EPYC, Intel Xeon).", "HSE06 band edges of the host in our DFT code (14 atoms): 15 s on 16 vCPUs (AMD EPYC).", "HSE06 relaxation of the host's own cell in our DFT code (14 atoms): 46 s on 8 vCPUs (Intel Xeon).", "HSE06 band edges of the host in our DFT code (14 atoms): 40 s on 8 vCPUs (AMD EPYC).", "DD-RSH-CAM single point, with a search for lower states, in our DFT code, 2 runs (84 atoms): 246 to 283 s each on 8 vCPUs (AMD EPYC).", "DD-RSH-CAM relaxation, with a search for lower states, in our DFT code, 9 runs (84 atoms): 471 to 3,662 s each on 8 vCPUs (AMD EPYC, Intel Xeon).", "DD-RSH-CAM band edges of the host in our DFT code (14 atoms): 22 s on 16 vCPUs (AMD EPYC).", "DD-RSH-CAM relaxation of the host's own cell in our DFT code (14 atoms): 86 s on 8 vCPUs (AMD EPYC).", "DD-RSH-CAM band edges of the host in our DFT code (14 atoms): 120 s on 8 vCPUs (Intel Xeon)."]}